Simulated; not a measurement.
{"formula": "Ti4CNS2", "space_group": "P-3m1", "property": "orbital make-up of the electronic states", "method": {"name": "r²SCAN, with Löwdin's projections of the states", "program": "our DFT code", "known_error": "In our tests on 61 crystals, our DFT code and VASP agreed within 0.05 eV on a centre and 1 point on a share nine times in ten, but another choice of orbitals often changes a share by 10 to 60% of itself, and typically moves a centre by 0.1 eV, or by 0.3 for an early metal's d and 0.7 for a metal's p."}, "notes": ["Our DFT code projects the states on free atoms' orbitals, made orthogonal by Löwdin's method, and our own script averages over energy, so counts and shares are approximate.", "A shell's centre is the mean energy of the middle 80% of its filled states, over all its element's atoms, and its marks are the means around their 10% and 90% points. Its count includes its share of the bonds, so a formally empty shell has one too.", "What a shell has below the lowest energy that is counted, as in the 2s bands of N, O and F, is left out, so its count can be short.", "Energies are from the Fermi level, and states are counted down to −12 eV. A shell may have gaps between its marks, so its centre is a mean and needn't be a level. Weight in a distant band can pull a mark far out, and the centre too.", "Densities of states are of both spins, and are converged to about 5%, except beside narrow peaks and in dips. Those at the Fermi level are averaged over about 0.1 eV, so beside a steep edge they take in its tail.", "The rest of the states lies in shells that aren't named, such as most elements' outer s, or in no orbital, as between the atoms. Most metals' empty p shells aren't projected on, so their neighbours' counts and shares take in part of that weight."], "structure": {"cell": {"a": 3.201, "c": 11.098}, "sites": [["Ti", "2d", "1/3", "2/3", 0.0994], ["Ti", "2d", "1/3", "2/3", 0.4058], ["C", "1a", 0, 0, 0], ["N", "1b", 0, 0, 0.5], ["S", "2d", "1/3", "2/3", 0.7467]], "relaxed_in": "r²SCAN", "starting_structure": "a calculated one from the Open Quantum Materials Database"}, "values": {"filled_shells": {"Ti 3d": {"electrons_per_atom": 2.7, "centre_eV": -3.2, "lower_mark_eV": -6.7, "upper_mark_eV": -0.5}, "C 2p": {"electrons_per_atom": 3.4, "centre_eV": -3.76, "lower_mark_eV": -5.4, "upper_mark_eV": -2.9}, "N 2p": {"electrons_per_atom": 4.2, "centre_eV": -5.71, "lower_mark_eV": -7.1, "upper_mark_eV": -4.6}, "S 3p": {"electrons_per_atom": 4.6, "centre_eV": -5.32, "lower_mark_eV": -7.2, "upper_mark_eV": -3.1}}, "states_at_the_fermi_level_per_eV_per_atom": 0.42, "mean_states_per_eV_per_atom_in_ranges_from_the_fermi_level": {"−1.5 to 0 eV": 0.33, "−0.3 to 0 eV": 0.36, "0 to 0.3 eV": 0.44, "0 to 1.5 eV": 0.72}, "shares_at_the_fermi_level_percent": {"Ti 3d": 90, "S 3p": 4, "C 2p": 1, "N 2p": 1, "the rest": 3}, "states_at_the_fermi_level_per_eV_per_atom_of_its_element": {"Ti 3d": 0.75, "C 2p": 0.048, "N 2p": 0.042, "S 3p": 0.071}}, "ground_state": {"method": "r²SCAN", "program": "our DFT code", "energy_above_hull_meV_per_atom": 17, "magnetic_order": "none"}, "notes_on_the_results": {"notes": ["Within 1.5 eV of the Fermi level the density of states, per eV and atom and averaged over about 0.1 eV, is highest (1.22) at +1.30 eV. Within 1.5 eV of the Fermi level it is lowest (0.16) at −0.40 eV."]}, "run_times": {"this_property": ["Our DFT code, r²SCAN single point with density of states (8 atoms, 676 k-points, 3,456-point k-mesh for the density of states): 15 s on 16 vCPUs (AMD EPYC)."]}}